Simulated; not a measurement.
{"material": "amorphous C₅₁Si₄₀N₉ at 2.881 g/cm³", "nominal_atomic_percent": {"C": 51.0, "N": 9.0, "Si": 40.0}, "how_its_cells_were_made": "Learned potentials (NEPs) cooled 6 melts of about 100 atoms (starting temperature 4100 to 4700 K) at 9.7 to 37 K/ps, at the stated density. Of several coolings of each, the amorphous one of lowest energy was annealed by the learned potential PET-MAD. The amorphous ones were 6 from NEP89. VASP, in r²SCAN+rVV10 without spin, then relaxed each glass's atoms at 0 K. Springs hindered gas molecules from forming while it was hot. The density is an input. So fast a quench leaves far more dangling bonds than a real film has, and the composition may really crystallise or unmix.", "cell": "Number 3 of 6. One cell's values scatter about the glass's.", "atoms_in_the_cell": {"C": 50, "N": 8, "Si": 39}, "structure": {"method": "A learned potential's quench, last relaxed in r²SCAN+rVV10 by our DFT code.", "cubic_cell_side_angstrom": 10.138, "positions_angstrom": {"C": [[3.48, 9.13, 3.77], [0.23, 1.84, 6.79], [1.41, 7.49, 5.81], [9.73, 8.46, 0.32], [1.54, 0.18, 8.91], [6.17, 8.98, 5.15], [0.08, 6.64, 1.77], [0.69, 6.18, 8.34], [5.06, 7.83, 2.1], [0.86, 9.61, 5.06], [1.99, 8.16, 1.42], [4.37, 8.9, 1.48], [8.34, 5.01, 1.26], [5.59, 4.83, 8.05], [5.38, 3.49, 7.56], [9.04, 6.26, 1.12], [9.27, 4.59, 6.27], [1.75, 3.39, 8.98], [6.27, 6.09, 5.65], [7.06, 9.89, 0.39], [2.47, 5.82, 3.58], [3.69, 1.83, 2.32], [4.38, 7.99, 7.36], [5.42, 6.27, 4.35], [7.74, 8.39, 7.76], [7.54, 3.52, 4.01], [1.23, 1.81, 2.62], [9.7, 1.52, 0.14], [3.17, 5.12, 6.64], [3.13, 8.89, 0.68], [3.34, 2.44, 3.62], [6.01, 0.67, 7.65], [6.23, 5.32, 9.26], [6.27, 0.95, 3.07], [8.58, 7.33, 0.25], [9.23, 9.09, 7.62], [4.3, 3.22, 4.42], [8.82, 3.76, 8.91], [0.66, 7.82, 1.12], [5.72, 5.64, 2.87], [0.79, 8.16, 4.55], [0.4, 4.59, 5.38], [5.22, 6.5, 1.78], [3.32, 1.71, 7.02], [9.96, 1.81, 2.56], [2.31, 1.72, 1.56], [3.55, 0.46, 6.14], [1.95, 2.13, 3.91], [9.16, 1.49, 1.42], [1.93, 8.97, 8.24]], "N": [[8.37, 6.03, 3.9], [3.32, 6.23, 9.39], [8.19, 8.78, 3.06], [4.01, 4.07, 0.73], [6.53, 2.76, 0.74], [4.19, 1.45, 9.88], [8.38, 0.78, 5.02], [1.01, 4.17, 1.2]], "Si": [[8.98, 2.24, 4.1], [7.32, 7.78, 5.97], [6.08, 2.44, 4.33], [7.7, 6.79, 8.83], [0.12, 3.33, 9.97], [4.64, 5.61, 0.2], [2.19, 5.21, 8.36], [5.06, 8.06, 3.99], [9.01, 7.62, 4.17], [1.69, 1.82, 7.93], [3.91, 3.42, 6.32], [7.25, 1.28, 1.39], [2.66, 8.81, 6.57], [9.3, 5.38, 7.99], [2.45, 0.25, 4.7], [4.81, 6.14, 6.92], [8.89, 2.94, 7.23], [0.92, 5.22, 2.6], [7.82, 5.02, 5.22], [9.89, 10.0, 9.33], [7.53, 4.96, 2.81], [9.69, 0.19, 6.12], [0.68, 2.8, 5.21], [4.15, 5.03, 3.72], [5.11, 9.6, 6.52], [6.73, 2.12, 6.65], [1.85, 5.73, 5.44], [8.13, 8.77, 1.33], [4.7, 1.81, 8.29], [6.95, 9.74, 8.76], [3.31, 7.95, 9.0], [7.44, 4.12, 10.12], [2.2, 7.78, 3.21], [2.4, 3.43, 0.56], [0.59, 7.81, 7.58], [7.31, 9.93, 4.08], [2.68, 0.51, 0.18], [4.58, 0.2, 2.65], [4.82, 2.58, 0.92]]}}, "density": {"method": "It's an input.", "g_per_cm3": 2.88}, "pressure": {"method": "The static pressure at that density, in r²SCAN+rVV10 by our DFT code.", "known_error": "It was within 1.5 GPa of VASP's in 19 films. It depends on the quench, and isn't a prediction of a deposited film's stress.", "gpa": -2.8}, "thermal_conductivity": {"method": "Calculated by the harmonic theory of Allen and Feldman, in r²SCAN+rVV10 without spin, by our plane-wave PAW DFT code. That relaxed the cell's atoms again at its volume, to 0.003 eV/Å, and found its force constants by perturbation theory, at 500 eV and the k-point (¼, ¼, ¼). They were interpolated to 4×4×4 wavevectors. The long-ranged forces of the Born charges are left out in this cell, where the filled and empty levels at that k-point, which may be a defect's, lie within 0.5 eV, and the levels there are smeared by 0.05 eV. A mode's diffusivity sums its couplings to the others by the heat flux, and we gave that sum's delta function a Gaussian's standard deviation of 1.9 meV, which is four spacings of the lower half of the modes. The modes have Bose–Einstein statistics, and the structure is frozen at every temperature. Anharmonicity, the long free paths of sound waves, any electrons' heat and a film's interfaces are left out.", "known_error": "It failed its check, and can read far too low. For 17 films of silicon nitride, silicon and carbon at room temperature, it gave a median 0.7 of the measured value, and 0.4 to 1.0 for eight in ten. It told them apart no better than one constant does. Hydrogenated silicon came out at a third of the measured value, and a bulk diamond-like carbon at under a tenth. Three carbon films read 0.8 to 1.5 at room temperature, and 0.4 to 0.9 at 100 K.", "cautions": ["Some of these results are doubtful; see the notes after them."], "at_300_k_w_per_m_k": 1.34, "along_x_y_and_z_at_300_k_w_per_m_k": [1.38, 1.38, 1.27], "by_temperature_w_per_m_k": {"100 K": 0.523, "150 K": 0.845, "200 K": 1.08, "250 K": 1.23, "300 K": 1.34, "400 K": 1.48, "500 K": 1.55, "600 K": 1.59}, "notes_on_the_results": {"cautions": ["In this cell, halving or doubling the Gaussian changes the value at 300 K by 11%.", "In this cell, halving or doubling the Gaussian changes the value at 100 K by 24%."]}}, "run_times": ["r²SCAN+rVV10 relaxation, perturbation theory and Allen–Feldman sums in our DFT code (97 atoms): 418 s on 16 vCPUs (AMD EPYC)."]}